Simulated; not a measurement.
{"formula": "Mg2Pt", "space_group": "I4/mcm", "property": "plasma frequency and Fermi velocity", "method": {"name": "r²SCAN", "program": "The DFT code and BoltzTraP2 26.3.1", "known_error": "In our tests on 28 metals, its plasma frequencies missed the measured ones by 13% in the median and were mostly too high, most of all in the magnets Fe and FeSn, at 1.7 and 2.6 times the measured."}, "caution": "Some of these results are doubtful; see the notes after them.", "structure": {"cell": {"a": 6.306, "c": 5.647}, "sites": [["Mg", "8h", 0.1825, 0.6825, 0], ["Pt", "4a", 0, 0, 0.25]], "relaxed_in": "r²SCAN", "starting_structure": "a calculated one from the Materials Project"}, "values": {"plasma_frequency_eV": null, "rms_fermi_velocity_1e5_m_per_s": null, "resistivity_times_mean_free_path_1e-16_ohm_m2": null}, "ground_state": {"method": "r²SCAN", "program": "dft", "energy_above_hull_meV_per_atom": 0, "magnetic_order": "none"}, "notes_on_the_results": {"notes": ["BoltzTraP2 interpolated the bands from 1183 irreducible k-points. The sums over the Fermi surface are at 300 K, without spin–orbit coupling. The plasma frequency is Drude's, unscreened. All electrons are taken to have one mean free path λ, which isn't calculated. Correlations that make electrons heavier are left out. The figures below failed a check, so they are only a guide, and aren't given as values.", "The plasma frequency is 3.74 eV in the ab plane and 3.06 along c, with a root mean square of 3.53. The root-mean-square velocity is 5.91 × 10⁵ m/s.", "The resistivity times λ is 22.7 × 10⁻¹⁶ Ω m² in the ab plane and 33.4 along c, with a harmonic mean of 25.4.", "These figures aren't settled: between the two densest k-meshes that were used, the lowest, the middle and the highest plasma frequency differ by 0.24, 0.44 and 0.44 eV, and their root mean square by 11%.", "These figures fail our check of the slopes at some points, where the interpolated ones are about 24% too shallow."]}, "run_times": {"this_property": ["r²SCAN single point with band energies, 2 runs (6 atoms, 8×8×8 k-mesh): 5 s (bands at 75 k-points) and 7 s (bands at 180 k-points) on 4 vCPUs (AMD EPYC).", "r²SCAN single point with band energies, 5 runs (6 atoms, 8×8×8 k-mesh): from 5 s (bands at 453 k-points) to 9 s (bands at 1,183 k-points) on 16 vCPUs, summing to 35 s.", "BoltzTraP2, band interpolation and Boltzmann transport, 4 runs (6 atoms, 5 bands): from 9 s (75 irreducible k-points) to 18 s (1,183 irreducible k-points) on 4 vCPUs (AMD EPYC), summing to 49 s.", "Together these used 13 vCPU-minutes."]}}